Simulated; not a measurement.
{"property": "adsorption energy", "adsorbate": "iPrOH", "adsorbate_name": "isopropanol", "adsorbate_formula": "C3H8O", "surface": "bare Cu(100)", "series": ["Adsorption of water and the alcohols, ROH, on bare Cu(100), changing the group R"], "definition": "The energy of the slab with one adsorbate, less those of the relaxed clean slab and the free adsorbate, so that a negative one means binding. It has no zero-point, thermal or spin–orbit term.", "method": "Plane-wave PAW DFT, with a dipole correction and Gaussian smearing of 0.2 eV, extrapolated to none. r²SCAN+rVV10 relaxed the slabs at a cutoff of 570 eV with a shifted 2×2 mesh, and their energies are single points with a shifted 4×4 mesh. rev-vdW-DF2 and vdW-DF2 each relaxed the lowest structure and its references again, with no search of its own (so a looser form may be lower in it) and with the slab scaled to its own lattice, at 510 eV (570 for vdW-DF2). The free adsorbate is in a box, at Γ with 0.01 eV of smearing, relaxed from a conformer that the learned potential OrbMol chose. The DFT code's cutoffs are the middle of a smooth edge, and its single points have its search for lower electronic states. The slab's runs have no spin.", "slab": "The slab was cut from the bulk crystal, with 4 atomic layers. The lowest 2 are held at the bulk's places. Its cell has 64 Cu, and one adsorbate on one side, which is 0.99 per nm².", "search": "The learned potential PET-MAD with D3 and another learned potential proposed poses from 240 starts and 48 further moves. DFT took a few steps in 10 trials, and went on to relax 4. The search was for the whole molecule, and didn't look for its reactions, whose products may lie much lower. Starts were put in contact, so a barrier may lie between the gas and a structure here.", "known_errors": "Against 16 measured energies of NH₃ and small organic molecules on Cu, Ag, Au and Pt, r²SCAN+rVV10 failed our check. It missed them by 0.22 eV on average (31% of their mean), always binding too strongly, and changes between like cases by 0.22 eV (42%). The other methods' errors in the energies were 11% in rev-vdW-DF2, 34% in vdW-DF2 and 55% in RPBE (4 cases). Against the RPA on its own structures, on Cu, Ru, Mo and TiN, r²SCAN+rVV10 bound molecules more strongly by 0.42 eV on average (44%, in 38 cases), and atoms and radicals by 0.45 eV (12%, in 17). rev-vdW-DF2 did so by 21% and 13%. In 70 random cases, two searches that were at least as thorough as this one differed by over 0.05 eV in five (by up to 1.2 eV, or about 50%), and in a sixth only one of them found a minimum with the molecule whole. So a lower structure is missed in a few per cent or more. In 25 cases, 1.3 to 2 times the area moved the energy by 0.02 eV on average (1%), and 0.19 at most. On ten metallic faces two more held layers moved CO's and O's energies by 0.06 eV on average (2%), and by 0.13 at most.", "adsorption_energy_eV": {"r²SCAN+rVV10": -0.8, "rev-vdW-DF2": -0.59, "vdW-DF2": -0.48}, "agreement": "The 3 functionals agree on the sign. They span 0.32 eV, or 40% of r²SCAN+rVV10's value.", "log10_of_the_desorption_rate_per_s": {"about": "Only an estimate, which takes the binding energy for the barrier. Its prefactor of 1e16 per second is assumed, and could be off by two or three powers of ten. Each 0.1 eV of error in the energy is about another, and r²SCAN+rVV10 mostly binds too strongly, so the true rate is probably higher, and may lie outside the range. A reaction may come first.", "150 °C": {"r²SCAN+rVV10": 6, "range_over_the_functionals": [6, 10]}, "300 °C": {"r²SCAN+rVV10": 9, "range_over_the_functionals": [9, 12]}}, "in_r²SCAN+rVV10": {"geometry": {"about": "A bond here is a distance within 0.4 Å of the sum of two covalent radii, or 0.3 Å with H.", "binding": "Its O is bonded to 2 Cu of the surface.", "bonds_to_the_surface": {"adsorbate O (which had bonds to 1 C and 1 H) to surface Cu": {"ang": [2.23, 2.24], "bond_index_ICOBI": [0.09, 0.09]}}, "height_of_its_lowest_O_over_the_outermost_Cu_ang": 1.86, "its_most_changed_bonds_free_and_adsorbed_ang": {"C–O": [[1.432, 1.467]]}, "angles_free_and_adsorbed_deg": {"at its bonded O": [[108.0], [110.3]]}, "largest_move_in_the_slab_but_for_H_ang": {"Cu": 0.08}, "shortest_distance_to_its_periodic_images_ang": 5.78}, "parts_of_the_energy_eV": {"straining_the_slab": 0.04, "straining_the_adsorbate": 0.05, "between_its_periodic_images_without_the_slab": 0.0, "joining_the_two_in_those_shapes": -0.89}, "rVV10's_term_within_the_whole_eV": -0.32, "bader_charges_e": {"net_on_the_adsorbate's_atoms": 0.0, "at_its_closest_bonds_before_and_after": {"adsorbate O (which had bonds to 1 C and 1 H)": [-1.11, -1.15], "surface Cu": [-0.02, 0.12]}}, "dipole_of_the_free_adsorbate_debye": 1.6, "work_function_clean_and_covered_eV": [4.66, 3.6], "d_band_centre_of_the_clean_site_from_the_fermi_level_eV": {"Cu": -2.5}, "other_relaxed_structures": [{"binding": "Its O is bonded to 1 Cu of the surface.", "closest_bonds": ["adsorbate O (which had bonds to 1 C and 1 H) to surface Cu, 2.14 Å"], "energy_from_the_same_zero_eV": -0.79}], "structure": {"about": "In Å, from the slab's nearest atom, with z along the outward normal.", "cell_ang": [[10.07, 0.0, 0.0], [0.0, 10.07, 0.0], [0.0, 0.0, 26.0]], "adsorbate": ["C -0.81 2.57 3.68", "C -0.92 1.29 2.89", "C -0.75 0.03 3.70", "O 0.08 1.31 1.81", "H 0.15 2.64 4.19", "H -0.92 3.44 3.02", "H -1.60 2.61 4.43", "H -1.86 1.26 2.33", "H -0.82 -0.85 3.05", "H 0.22 0.02 4.21", "H -1.53 -0.04 4.45", "H 0.97 1.31 2.18"], "nearest_atoms_of_the_slab": ["Cu 0.00 0.00 0.00", "Cu 0.00 2.62 0.00", "Cu -2.55 0.05 -0.08", "Cu -2.55 2.58 -0.08", "Cu 2.55 2.58 -0.07", "Cu 2.55 0.05 -0.07", "Cu 0.00 -2.48 -0.05", "Cu 0.00 5.11 -0.05", "Cu 1.25 1.31 -1.77", "Cu -1.25 1.31 -1.77", "Cu -2.51 5.09 -0.05", "Cu -2.51 -2.46 -0.05"]}}, "as_the_other_functionals_relaxed_it": {"rev-vdW-DF2": {"lattice_longer_by_percent": 1.3, "bond_from_its_O_to_Cu_ang": 2.29}, "vdW-DF2": {"lattice_longer_by_percent": 5.4, "binding": "Its O is bonded to 1 Cu of the surface.", "bond_from_its_O_to_Cu_ang": 2.26}}, "orbital_levels_from_the_vacuum_eV": {"about": "An empty level within 1.2 eV of the vacuum is left out.", "r²SCAN+rVV10": {"free_adsorbate": {"highest_filled": -6.49}}}, "runs_below": "They are those on the slab with its adsorbate, and any that ran out of memory. The references' had like inputs, and are left out with their warnings. The first steps were stopped after six on purpose, which the DFT code can call a failure.", "run_times": ["relaxations with a learned potential, and not DFT (76 atoms): 22 s on one shared H100.", "search for poses with the learned potential PET-MAD-S 1.6.0 and D3 (76 atoms): 840 s on 16 vCPUs (Intel Xeon).", "r²SCAN+rVV10 first steps from several poses in the DFT code, 3 runs (76 atoms): 723 to 1,764 s each on 8 vCPUs (AMD EPYC, Intel Xeon).", "r²SCAN+rVV10 relaxation, 4 runs (76 atoms): 94 to 1,041 s each on 8 vCPUs (AMD EPYC, Intel Xeon).", "r²SCAN+rVV10 single point, 4 runs (76 atoms): 213 to 503 s each on 16 vCPUs (AMD EPYC, Intel Xeon).", "rev-vdW-DF2 relaxation (76 atoms): 324 s on 8 vCPUs (Intel Xeon).", "rev-vdW-DF2 single point (76 atoms): 99 s on 16 vCPUs (AMD EPYC).", "vdW-DF2 relaxation (76 atoms): 1,003 s on 8 vCPUs (Intel Xeon).", "vdW-DF2 single point (76 atoms): 83 s on 16 vCPUs (AMD EPYC)."]}